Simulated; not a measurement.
{"formula": "YPtSn3", "space_group": "Cmmm", "property": "optical response and colour of a metal", "method": {"name": "r²SCAN", "program": "dft", "known_error": "In our tests on 21 metals, its reflectance near 633 nm missed the measured one by 4 percentage points in the median, but by 19 to 28 in copper, TiN and AuAl₂, and in an earlier test by 38 in VN."}, "notes": ["The spectrum is that of independent particles, without local fields or spin–orbit coupling. The free electrons' damping isn't calculated, but taken as 0.1 eV. The transitions between bands are smeared by 0.1 eV, and their lifetimes, which would smooth peaks and dips, are left out.", "A reflectance is a flat surface's at normal incidence, and the colour is that of its mirror reflection in daylight. They and ε are means over polarisations. The film is free-standing and has that mean ε, and the sunlight is AM1.5G. The sphere is far smaller than the wavelength, and a value for a range is a mean over photon energy.", "The lowest plasmon is taken as the first energy at which ε₁ rises through zero with an ε₂ under 2, or under 5 if that zero is sharp. The strongest peak of energy loss can lie far higher. Over 8 eV ε₁ often grazes zero, so the plasmon can be many eV wide, and another zero could have counted. Its energy hasn't been tested against measurement.", "The remaining notes are on the crystal's structure and ground state.", "r²SCAN puts grey tin, the reference for Sn, about 0.1 eV per atom too far below white tin, the metal (against the real difference in Mehl et al., arXiv:2010.07168). So a metal's formation energy can be about 0.1 eV too high for each Sn atom, as our fit to measured intermetallics also finds, with a wide scatter. That changes its energy above the hull only where elemental Sn is a competing phase."], "values": {"unscreened_plasma_energy_of_free_electrons_eV": 3.9, "least_unscreened_plasma_energy_over_polarisations_eV": 1.87, "polarisation_of_plasmon_and_onset": "along a", "lowest_plasmon_eV": 13.16, "interband_onset_eV": null, "reflectance_percent": {"450 nm": 53, "550 nm": 56, "633 nm": 56, "650 nm": 56}, "permittivity_at_633_nm": {"ε1": 2.9, "ε2": 24}, "interband_ε2": {"0.5 eV": 25, "0.75 eV": 29, "1 eV": 26, "1.25 eV": 27, "1.5 eV": 29, "2 eV": 24, "3 eV": 15, "5 eV": 8.2}, "colour_CIELAB": {"L*": 79, "a*": -1, "b*": 2, "C*": 2}, "sunlight_absorbed_by_an_opaque_piece_percent": 43, "daylight_through_a_10_nm_film_percent": 19, "width_of_hyperbolic_range_eV": 0.0, "absorption_of_a_small_sphere_in_water_um2_per_um3": {"400 to 700 nm": 14, "700 to 1350 nm": 4.3}, "mean_interband_ε2_from_800_to_2500_nm": 27}, "structure": {"cell": {"a": 4.585, "b": 24.437, "c": 4.434}, "sites": [["Y", "4i", 0, 0.1657, 0], ["Pt", "4j", 0, 0.3843, 0.5], ["Sn", "4i", 0, 0.4421, 0], ["Sn", "4j", 0, 0.0589, 0.5], ["Sn", "4j", 0, 0.2805, 0.5]], "relaxed_in": "r²SCAN", "starting_structure": "a guess, made by putting other elements into a known structure and scaling its cell"}, "ground_state": {"method": "r²SCAN", "program": "dft", "energy_above_hull_meV_per_atom": 123, "magnetic_order": "none"}, "notes_on_the_results": {"notes": ["The free electrons' plasma energy is 3.90 eV (4.9 along a, 1.9 along b and 4.3 along c). The plasmon is given for light polarised along a, where the crystal conducts best. That polarisation's ε₁ first rises through zero at 2.05 eV, but with an ε₂ of 18 that is too damped to count as a plasmon. The lowest zero that is sharp, or has little loss, is the plasmon at 13.16 eV.", "Up to 8 eV, the mean ε₂ of the transitions between bands has a local peak of 31 at 0.8 eV. For light polarised along a, the ε₂ of the transitions between bands is already over 1 at 0.3 eV, the lowest energy that is looked at, so no onset is given. A clear window, in which it stays under 1 just above the plasmon, is looked for only where the plasmon lies under 5 eV.", "At 633 nm, by axis, ε is −2.0 + 18i along a, 12 + 34i along b and −1.5 + 20i along c. Depending on the polarisation, it reflects 54% along a, 58% along b and 55% along c, a contrast of 4 points.", "The absorption of a small sphere of it in water has no strong, clear peak between 0.5 and 5 eV, but rises to 63 μm² per μm³ by 5 eV. The sphere's plasmon needs ε₁ near −3.5 and a small ε₂.", "From 0.3 eV, the lowest energy that is looked at, to 2.39 eV, ε₁ is negative for one polarisation and positive for another, and that is the widest of several such stretches. But to count as hyperbolic it has to be larger in size than ε₂ in both, and no such range is 0.05 eV wide. Within that stretch it comes nearest at 0.56 eV, where ε is −35 + 40i along a, 17 + 20i along b and −29 + 37i along c."]}, "run_times": {"this_property": ["r²SCAN single point with independent-particle optics (10 atoms, 240 k-points, 161 bands, k·p interpolation between the k-points): 4.6 min on 4 vCPUs (Intel Xeon)."]}}